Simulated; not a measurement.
{"formula": "C6H16F2N2O6SU", "space_group": "P-1", "property": "orbital make-up of the electronic states", "method": {"name": "r²SCAN+rVV10, with Löwdin's projections of the states", "program": "our DFT code", "known_error": "In our tests on 61 crystals, our DFT code and VASP agreed within 0.05 eV on a centre and 1 point on a share nine times in ten, but another choice of orbitals often changes a share by 10 to 60% of itself, and typically moves a centre by 0.1 eV, or by 0.3 for an early metal's d and 0.7 for a metal's p."}, "notes": ["Our DFT code projects the states on free atoms' orbitals, made orthogonal by Löwdin's method, and our own script averages over energy, so counts and shares are approximate.", "A shell's centre is the mean energy of the middle 80% of its filled states, over all its element's atoms, and its marks are the means around their 10% and 90% points. Its count includes its share of the bonds, so a formally empty shell has one too.", "What a shell has below the lowest energy that is counted, as in the 2s bands of N, O and F, is left out, so its count can be short.", "Energies are from the valence-band top, and states are counted down to −12 eV. A shell may have gaps between its marks, so its centre is a mean and needn't be a level. Weight in a distant band can pull a mark far out, and the centre too.", "In reality the 5f states of U are much changed by spin–orbit coupling and by correlation, which are left out, so their figures are only a rough guide.", "The shares of the highest filled and the lowest empty state are means over any states that are degenerate with them. Those within 0.3 eV can differ, since a flatter band nearby can outweigh that state.", "The rest of the states lies in shells that aren't named, such as most elements' outer s, or in no orbital, as between the atoms. Most metals' empty p shells aren't projected on, so their neighbours' counts and shares take in part of that weight.", "The d shell of U is wide enough to take in part of the neighbours' states, so its weight in the filled states can be too high.", "The remaining notes are on the crystal's structure and ground state.", "The gap in r²SCAN+rVV10 is typically 20 to 30% too narrow, by our tests.", "With spin–orbit coupling a gap in r²SCAN+rVV10 is usually too narrow, so it needn't be nearer the real one than the gap without."], "values": {"filled_shells": {"N 2p": {"electrons_per_atom": 3.9, "centre_eV": -6.52, "lower_mark_eV": -8.7, "upper_mark_eV": -2.9}, "H 1s": {"electrons_per_atom": 0.6, "centre_eV": -4.79, "lower_mark_eV": -8.9, "upper_mark_eV": -1.4}, "U 6d": {"electrons_per_atom": 1.6, "centre_eV": -3.32, "lower_mark_eV": -5.9, "upper_mark_eV": -1.9}, "U 5f": {"electrons_per_atom": 2.6, "centre_eV": -1.62, "lower_mark_eV": -3.8, "upper_mark_eV": -0.3}, "C 2p": {"electrons_per_atom": 3.0, "centre_eV": -3.84, "lower_mark_eV": -8.1, "upper_mark_eV": -1.4}, "O 2p": {"electrons_per_atom": 4.7, "centre_eV": -2.31, "lower_mark_eV": -6.2, "upper_mark_eV": -0.2}, "S 3p": {"electrons_per_atom": 1.2, "centre_eV": -5.73, "lower_mark_eV": -6.8, "upper_mark_eV": -3.4}, "F 2p": {"electrons_per_atom": 5.5, "centre_eV": -2.87, "lower_mark_eV": -4.2, "upper_mark_eV": -1.6}}, "shares_within_0.3_eV_of_the_valence_band_top_percent": {"O 2p": 91, "U 5f": 4, "F 2p": 1, "N 2p": 1, "C 2p": 1, "the rest": 2}, "shares_within_0.3_eV_of_the_conduction_band_bottom_percent": {"U 5f": 95, "F 2p": 2, "O 2p": 1, "the rest": 1}, "shares_of_the_highest_filled_state_percent": {"O 2p": 84, "U 5f": 7, "C 2p": 2, "F 2p": 2, "N 2p": 1, "H 1s": 1, "the rest": 3}, "shares_of_the_lowest_empty_state_percent": {"U 5f": 99}}, "structure": {"cell": {"a": 6.823, "b": 9.692, "c": 9.899, "alpha": 72.86, "beta": 86.17, "gamma": 78.25}, "sites": [["N", "2i", 0.0051, 0.1128, 0.3214], ["N", "2i", 0.1499, 0.6275, 0.2668], ["H", "2i", 0.0174, 0.0155, 0.1589], ["H", "2i", 0.015, 0.7828, 0.6653], ["H", "2i", 0.0798, 0.54, 0.3125], ["H", "2i", 0.1018, 0.9406, 0.6199], ["H", "2i", 0.1135, 0.3196, 0.1113], ["H", "2i", 0.0888, 0.7099, 0.3124], ["H", "2i", 0.1307, 0.1505, 0.8917], ["H", "2i", 0.1505, 0.5701, 0.0811], ["H", "2i", 0.1432, 0.0556, 0.3593], ["H", "2i", 0.2013, 0.3207, 0.866], ["H", "2i", 0.2357, 0.8721, 0.0636], ["H", "2i", 0.2846, 0.1574, 0.1104], ["H", "2i", 0.2777, 0.7018, 0.8435], ["H", "2i", 0.3009, 0.5923, 0.2893], ["H", "2i", 0.3324, 0.8782, 0.8151], ["H", "2i", 0.4169, 0.7158, 0.0609], ["U", "2i", 0.3998, 0.1982, 0.5373], ["C", "2i", 0.0173, 0.8726, 0.8315], ["C", "2i", 0.098, 0.2515, 0.9245], ["C", "2i", 0.1183, 0.6727, 0.111], ["C", "2i", 0.1317, 0.2169, 0.0826], ["C", "2i", 0.2344, 0.8041, 0.8734], ["C", "2i", 0.2628, 0.7703, 0.0323], ["O", "2i", 0.0887, 0.5899, 0.693], ["O", "2i", 0.2533, 0.4341, 0.5544], ["O", "2i", 0.3294, 0.2629, 0.3561], ["O", "2i", 0.3334, 0.673, 0.517], ["O", "2i", 0.44, 0.4781, 0.7335], ["O", "2i", 0.5126, 0.8738, 0.2848], ["S", "2i", 0.2818, 0.5427, 0.629], ["F", "2i", 0.0928, 0.1705, 0.6131], ["F", "2i", 0.3272, 0.969, 0.5192]], "relaxed_in": "r²SCAN+rVV10", "starting_structure": "a measured one from the Crystallography Open Database"}, "ground_state": {"method": "r²SCAN+rVV10", "program": "our DFT code", "energy_above_hull_meV_per_atom": 84, "magnetic_order": "none"}, "run_times": {"this_property": ["Our DFT code, r²SCAN+rVV10 single point with density of states (68 atoms, 36 k-points, 324-point k-mesh for the density of states): 3.6 min on 16 vCPUs (AMD EPYC)."]}}